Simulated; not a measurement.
{"formula": "GaSeS", "space_group": "P1", "property": "spontaneous polarisation and its reversal", "method": {"name": "r²SCAN+rVV10, by the Berry phase along a path from a relaxed non-polar structure, at 0 K", "program": "The DFT code, with our own scripts for that structure, the path, the branch and the barrier", "known_error": "In our tests on 22 ferroelectric phases, the polarisation at 0 K was typically 28% from the one measured at finite temperature and usually too high, by half or more in all five with barriers under 5 meV per atom. At worst it was 6.6 times the measured one in SrBi₂Ta₂O₉ and 3.5 times in Sn₂P₂S₆, or 1.9 and 2.3 times other published values, which we took up only after seeing those misses. No measurement tests the barrier or the field."}, "notes": ["The polarisation is the change from the reference, a non-polar structure halfway to the reversed crystal, on the one branch that the Berry phase follows over 7 points of a path from there to the crystal, which are interpolated and not relaxed. It is the charge that this route carries, and one that moves other atoms, or turns whole molecules, can give another size or the opposite sign.", "The components add as vectors along the cell's oblique axes, and so aren't projections.", "The reference was relaxed with its symmetry held, and is given with its own axes, origin and order of sites.", "The shifts of the crystal's sites run from the reference to the crystal, and are measured from the mean of the S atoms.", "The ideal field comes from the path's steepest slope of the energy against the polarisation, with the whole crystal turning over at once. Real crystals switch at far lower fields, by moving the walls between domains, if they don't break down first.", "References were sought only in the crystal's primitive cell. An antipolar order that needs a larger cell wasn't tried, and could lie far lower, even below the crystal.", "The remaining notes are on the crystal's structure and ground state.", "The gap in r²SCAN+rVV10 is typically 20 to 30% too narrow, by our tests."], "caution": "Some of these results are doubtful; see the notes after them.", "values": {"spontaneous_polarisation_μC_per_cm2": 72.1, "switching_barrier_upper_bound_meV_per_atom": 186, "polar_well_depth_upper_bound_meV_per_atom": 21.4, "ideal_switching_field_upper_bound_MV_per_cm": 73.3, "its_components_along_the_axes_μC_per_cm2": {"a": -44.6, "b": -38.1, "c": -22.0}, "quanta_between_branches_μC_per_cm2": {"a": 43.0, "b": 67.1, "c": 78.5}, "shifts_along_the_polarisation_Å": {"Ga1": 0.38, "Ga2": 1.69, "Se1": -0.33, "Se2": 0.17, "S1": -0.27, "S2": 0.27}, "reference_band_gap_eV": 0.63, "reference_energy_above_the_crystal_meV_per_atom": 21.4, "reference_structure": {"space_group": "P-1", "cell": {"a": 3.72, "b": 5.746, "c": 6.874, "alpha": 75.21, "beta": 86.88, "gamma": 86.52}, "sites": [["Ga", "2i", 0.2262, 0.1406, 0.1207], ["Se", "2i", 0.1023, 0.2006, 0.4403], ["S", "2i", 0.2709, 0.7378, 0.0894]]}}, "structure": {"cell": {"a": 3.754, "b": 5.849, "c": 6.846, "alpha": 70.49, "beta": 85.71, "gamma": 80.56}, "sites": [["Ga", "1a", 0, 0, 0], ["Ga", "1a", 0.3156, 0.5752, 0.7415], ["Se", "1a", 0.8247, 0.6757, 0.4974], ["Se", "1a", 0.9075, 0.091, 0.3173], ["S", "1a", 0.1682, 0.5984, 0.0521], ["S", "1a", 0.4832, 0.1596, 0.789]], "relaxed_in": "r²SCAN+rVV10", "starting_structure": "a calculated one from the Alexandria database"}, "ground_state": {"method": "r²SCAN+rVV10", "program": "dft", "energy_above_hull_meV_per_atom": 92, "magnetic_order": "none"}, "notes_on_the_results": {"notes": ["The path has a hump, 40% of the way from the crystal to the reference. It may be far smaller or absent on a better path, and another route could be easier. Without the hump, the barrier would be the reference's own height.", "The path has a gap at every point that was calculated."]}, "run_times": {"this_property": ["r²SCAN+rVV10 relaxation, 3 runs (6 atoms): from 7 s (280 k-points, 2 steps) to 14 s (72 k-points, 14 steps) on 16 vCPUs (AMD EPYC), summing to 29 s.", "r²SCAN+rVV10 single point with band energies (6 atoms, 168 k-points, bands at 427 k-points): 7 s on 16 vCPUs (AMD EPYC).", "r²SCAN+rVV10 single point with band energies, 2 runs (6 atoms, 168 k-points): 12 s (bands at 15 k-points) and 21 s (bands at 22 k-points) on 4 vCPUs (Intel Xeon).", "r²SCAN+rVV10 single point with Berry-phase polarisation, 7 runs (6 atoms, 672 k-points): 15 to 20 s each on 16 vCPUs, summing to 2.0 min.", "Together these used 44 vCPU-minutes."]}}